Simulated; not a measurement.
{"formula": "MgTe", "space_group": "R-3m", "property": "one free layer's structure and bands, and the energy to peel it off the crystal", "method": {"name": "r²SCAN+rVV10, with HSE06 for the gap that is marked so", "program": "dft", "known_error": "In our tests its exfoliation energies lay within the wide scatter of measurements for three crystals and 35% under the one measurement for a fourth, the gaps of 11 monolayers were on average a fifth narrower than tunnelling spectra give on a substrate (which itself narrows them), and the ionisation energies of three dichalcogenides were within 0.15 eV of the usual values on a substrate, so that with the narrow gaps their affinities came out 0.4 to 0.6 eV too large, while wide-gap BN's ionisation energy was 1.5 eV too small. Those tests were all without HSE06."}, "notes": ["The layer's other figures leave out spin–orbit coupling.", "The shortest contact between the crystal's layers is Te–Te.", "The layer was relaxed with about 14 Å of vacuum between its images, keeping its symmetry, and wasn't tested for distortions or unstable vibrations. Its cell is converged to about 0.3% by its stress, with any steps made between relaxations in fixed cells.", "The space group and the ground state are the bulk crystal's, as are the sizes of the errors in the later notes, though their warnings about the method hold for the layer too.", "The remaining notes are on the crystal's structure and ground state.", "The gap in r²SCAN+rVV10 is typically 20 to 30% too narrow, by our tests."], "caution": "Some of these results are doubtful; see the notes after them.", "structure": {"free_layer": {"layer_group_in_its_standard_setting": "p-3m1", "cell": {"a": 4.628, "b": 4.628, "gamma": 120.0}, "columns": ["element", "x", "y", "height_Å"], "atoms": [["Mg", 0.3333, 0.6667, -1.056], ["Mg", 0.6667, 0.3333, 1.056], ["Te", 0.6667, 0.3333, -1.834], ["Te", 0.3333, 0.6667, 1.834]], "relaxed_in": "r²SCAN+rVV10"}, "bulk_crystal": {"cell": {"a": 4.628, "c": 23.667}, "sites": [["Mg", "6c", 0, 0, 0.2113], ["Te", "6c", 0, 0, 0.0892]], "relaxed_in": "r²SCAN+rVV10", "starting_structure": "a calculated one from the Alexandria database"}}, "values": {"exfoliation_energy_meV_per_Å2": 6.9, "exfoliation_energy_meV_per_atom": 32, "exfoliation_energy_from_a_better_stacking_meV_per_Å2": 12.7, "layer_band_gap_eV": 3.45, "layer_gap_is_direct": false, "layer_least_direct_gap_eV": 3.68, "layer_valence_top_at": "Γ", "layer_conduction_bottom_at": "M", "layer_band_gap_hse06_eV": 3.77, "layer_band_gap_with_spin_orbit_eV": 3.19, "layer_ionisation_energy_eV": 6.28, "layer_electron_affinity_eV": 2.84, "layer_magnetic_order": "none", "layer_thickness_between_outermost_nuclei_Å": 3.67, "layer_strain_when_freed_percent": 0.0, "layer_spacing_in_the_crystal_Å": 7.89, "shortest_contact_between_layers_Å": 4.22}, "ground_state": {"method": "r²SCAN+rVV10", "program": "dft", "energy_above_hull_meV_per_atom": 93, "magnetic_order": "none"}, "notes_on_the_results": {"notes": ["By an estimate from runs of rigid layers, the crystal would gain 5.8 meV/Å² by sliding its layers to another stacking.", "Where the edges lie is less sure than the gap, since other valleys may come close.", "In HSE06, by the DFT code, at the same positions and without spin–orbit coupling, the layer's gap is 3.77 eV, direct or nearly so. The crystal's gap in HSE06 is 3.27 eV.", "In the DFT code's r²SCAN+rVV10, the layer's gap is 3.19 eV with spin–orbit coupling and 3.44 eV without.", "The remaining notes are on the crystal's structure and ground state.", "The crystal lies 93 meV per atom above another structure of this formula, a measured one (COD 1538744) in space group P6_3mc."]}, "run_times": {"this_property": ["r²SCAN+rVV10 single point, 19 runs (4 atoms): from 5 s to 9 s (both of those: 100 k-points) on 4 vCPUs (AMD EPYC), summing to 2.2 min.", "r²SCAN+rVV10 relaxation in a fixed cell, 2 runs (4 atoms, 25 k-points, cell with vacuum): 6 s (4 steps) and 7 s (2 steps) on 4 vCPUs (AMD EPYC).", "r²SCAN+rVV10 single point with band energies, 4 runs (4 atoms, 25 k-points, cell with vacuum): from 8 s (bands at 32 k-points) to 11 s (bands at 50 k-points) on 4 vCPUs (AMD EPYC), summing to 37 s.", "HSE06 single point with band energies, 2 runs (4 atoms, bands at 4 k-points): 11 s (64 k-points) and 16 s (36 k-points, cell with vacuum) on 16 vCPUs (AMD EPYC).", "r²SCAN+rVV10+SOC single point with band energies (4 atoms, 36 k-points, bands at 9 k-points, cell with vacuum): 12 s on 4 vCPUs (AMD EPYC).", "r²SCAN+rVV10+SOC single point with band energies (4 atoms, 36 k-points, with a search for the band edges over many further k-points, cell with vacuum): 8 s on 16 vCPUs (AMD EPYC).", "Together these used 22 vCPU-minutes."]}}